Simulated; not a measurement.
{"formula": "V3PtB4", "space_group": "Pmmm", "property": "relaxed structure and formation energy", "method": {"name": "r²SCAN", "program": "dft", "known_error": "On magnetic metals in our tests, it missed measured formation enthalpies by 0.08 eV per atom and volumes by 2% on average. Its competing phases and elements may have used any of our builds. Put on one zero, their energies agreed within 0.13 meV per atom in nine of ten, but about one magnetic run in fifty ended in another state."}, "notes": ["A learned potential took the relaxation's first steps, and DFT finished it. No distortion of lower symmetry was looked for, except any that an order of spins or orbitals brings, so the crystal may be unstable against one.", "The values with spin–orbit coupling rest on a further run, with no atom moved and the spins started along c. All the others leave it out.", "The hull is built from a list of measured and predicted phases of these elements, in the same method. Most of those were relaxed by a learned potential and then loosely by DFT, which in a few left the potential's cell as it was.", "In our tests the cohesive energies of 22 transition metals missed by 0.4 eV per atom on average, and a compound carries its elements' errors in proportion.", "The states at the Fermi level are averaged over about 0.1 eV.", "A label such as V1 counts that element's sites, in the structure's order.", "The formation energy is relative to bcc V, fcc Pt and α-rhombohedral B.", "Our list of phases has no other structure of this formula, so none was compared."], "caution": "Some of these results are doubtful; see the notes after them.", "values": {"formation_energy_eV_per_atom": -0.737, "energy_above_hull_meV_per_atom": 61, "cohesive_energy_eV_per_atom": 6.29, "band_gap_eV": 0.0, "states_at_fermi_level_per_eV_per_atom": 0.62, "unenhanced_sommerfeld_coefficient_mJ_per_K2_per_mol_of_atoms": 1.47, "density_g_per_cm3": 8.63, "volume_Å3_per_atom": 9.4, "magnetic_order": "ferromagnetic", "kind_of_order_is_decided_in_this_method": true, "net_moment_μB_per_formula_unit": 1.34, "formation_energy_with_spin_orbit_eV_per_atom": -0.737, "band_gap_with_spin_orbit_eV": 0.0, "states_at_fermi_level_with_spin_orbit_per_eV_per_atom": 0.63, "dimensions_of_bonding": 3, "is_polar": false, "nearest_neighbours_Å": {"B–B": 1.74, "V–B": 2.18, "Pt–B": 2.29}, "neighbours": {"V1": "12 B (8 at 2.32 and 4 at 2.36 Å) and 8 V (4 at 2.82, 2 at 2.97 and 2 at 3.10 Å)", "V2": "6 B (2 at 2.18 and 4 at 2.24 Å), 4 Pt at 2.73 Å and 7 V at 2.82 to 3.35 Å", "Pt": "2 B at 2.29 Å (180° apart), 8 V at 2.73 Å and 2 Pt at 2.97 Å", "B1": "2 B at 1.74 Å (117° apart), 6 V (4 at 2.24 and 2 at 2.36 Å) and 1 Pt at 2.29 Å", "B2": "3 B at 1.74 Å and 6 V (2 at 2.18 and 4 at 2.32 Å)"}, "lowest_mixture_of_other_formulas": [{"formula": "V3B4", "space_group": "P-4m2", "share_of_atoms": 0.824, "formation_energy_eV_per_atom": -0.882, "structure_is_from": "our own calculations"}, {"formula": "VPt3", "space_group": "Pm-3m", "share_of_atoms": 0.088, "formation_energy_eV_per_atom": -0.524, "structure_is_from": "the Materials Project"}, {"formula": "Pt2B", "space_group": "Pnnm", "share_of_atoms": 0.088, "formation_energy_eV_per_atom": -0.285, "structure_is_by_analogy": true}], "energy_above_that_mixture_meV_per_atom": 61}, "structure": {"cell": {"a": 2.971, "b": 3.104, "c": 8.157}, "sites": [["V", "1a", 0, 0, 0], ["V", "2s", 0.5, 0, 0.2944], ["Pt", "1g", 0, 0.5, 0.5], ["B", "2r", 0, 0.5, 0.2187], ["B", "2t", 0.5, 0.5, 0.1065]], "relaxed_in": "r²SCAN", "before_relaxation": {"source": "a calculated one, made by putting other elements into a structure from the Materials Project or the Crystallography Open Database and relaxing it with the learned potential PET-OMat", "space_group": "Pmmm", "cell": {"a": 2.968, "b": 3.117, "c": 8.217}, "sites": [["V", "1a", 0, 0, 0], ["V", "2s", 0.5, 0, 0.2938], ["Pt", "1g", 0, 0.5, 0.5], ["B", "2r", 0, 0.5, 0.2188], ["B", "2t", 0.5, 0.5, 0.1063]]}}, "notes_on_the_results": {"notes": ["DFT often gives a metal weak moments that the real one lacks, so this one's may not be real."]}, "run_times": {"relaxation_and_ground_state": ["r²SCAN single point, 12 runs: from 5 s (8 atoms, 120 k-points, spin-polarised) to 43 s (16 atoms, 240 k-points, spin-polarised, light settings) on 4 vCPUs, summing to 3.4 min.", "r²SCAN single point, 5 runs (spin-polarised): from 8 s to 17 s (both of those: 16 atoms, 240 k-points, light settings) on 16 vCPUs, summing to 59 s.", "r²SCAN single point (16 atoms, 576 k-points, spin-polarised): 3 s on one H100 GPU.", "r²SCAN relaxation, 2 runs (8 atoms, 486 k-points): 10 s (5 steps) and 21 s (spin-polarised, 6 steps) on 4 vCPUs (Intel Xeon 6975P-C).", "r²SCAN relaxation (16 atoms, 576 k-points, spin-polarised, 6 steps): 52 s on 16 vCPUs (AMD EPYC).", "r²SCAN single point, 4 runs (16 atoms, spin-polarised, light settings): from 19 s (192 k-points) to 47 s (252 k-points) on 16 vCPUs, summing to 1.9 min.", "r²SCAN single point, 5 runs (16 atoms, spin-polarised, light settings): from 94 s to 2.9 min (both of those: 192 k-points) on 4 vCPUs, summing to 12 min.", "r²SCAN single point with band energies (8 atoms, 1,152 k-points, bands at 478 k-points, spin-polarised): 48 s on 4 vCPUs (Intel Xeon 6975P-C).", "r²SCAN single point with density of states (8 atoms, 288 k-points, 2,304-point k-mesh for the density of states, spin-polarised): 25 s on 4 vCPUs (Intel Xeon 6975P-C).", "r²SCAN+SOC single point with density of states (8 atoms, 288 k-points, 2,304-point k-mesh for the density of states): 11 s on one H100 GPU.", "Together these used 2.1 vCPU-hours and 14 s of an H100."]}}